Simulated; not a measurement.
{"series": "PF* → F* + P*, on the clean faces of conductors", "what_changes": "the face", "about": "These values are gathered from the members' own records, and the series may have further members that aren't given here. A pair of members is compared in the methods that have both. The methods disagree on it if two put it in opposite orders, each by more than any stated margin, and it's otherwise too close to tell if one is within that margin. Signs are counted likewise. A percentage is null where the mean size is within the margin. Agreement between methods doesn't show that they're right.", "quantities": [{"quantity": "the reaction's energy, in eV", "methods_and_checks": ["Plane-wave PAW DFT. rev-vdW-DF2 made the structures and vibrations, from starts that learned potentials proposed, and r²SCAN+rVV10, optB88-vdW and RPBE are single points on those structures. optB88-vdW is close kin to rev-vdW-DF2, so their agreement shows little, and RPBE has no dispersion, so it binds large fragments too weakly. A star marks what is adsorbed. Each fragment is alone in its cell on a clean face, where a film that grows is crowded and rough. Energies are electronic, with no zero-point energy unless they say so. Against 9 binding energies of H, O and small molecules on Ru, Rh and Ir, derived from measurements, the mean absolute error was 0.33 eV (29% of the mean size) in rev-vdW-DF2, 0.49 (43%) in r²SCAN+rVV10, 0.33 (29%) in optB88-vdW and 0.29 (25%) in RPBE. In rev-vdW-DF2, all of them were too strong. RPBE's error is mostly that of NH₃ and two alkanes, which it binds too weakly or not at all. In rev-vdW-DF2, 7 differences between them of over 0.2 eV (0.61 on average) were 25% off, and 100% had the right sign. So rev-vdW-DF2 missed our pass mark (0.2 eV and 25%, with differences under 50% off and 85% right in sign). Trends between faces are barely tested. No measured case had a halogen, a precursor or a large ligand, or was on Mo or a compound."], "members": [{"member": "Co(0001)", "rev-vdW-DF2": -0.13, "r²SCAN+rVV10": -0.49, "optB88-vdW": -0.2, "RPBE": -0.01}, {"member": "CoAl(110)", "rev-vdW-DF2": -0.44, "r²SCAN+rVV10": -0.43, "optB88-vdW": -0.54, "RPBE": -0.32}, {"member": "CoSi(100)", "rev-vdW-DF2": -1.05, "r²SCAN+rVV10": -1.24, "optB88-vdW": -1.0, "RPBE": -0.99}, {"member": "CoSi₂(110)", "rev-vdW-DF2": -1.24, "r²SCAN+rVV10": -1.45, "optB88-vdW": -1.29, "RPBE": -1.27}, {"member": "CoSi₂(111)", "rev-vdW-DF2": -0.67, "r²SCAN+rVV10": -0.68, "optB88-vdW": -0.74, "RPBE": -0.65}, {"member": "CsCl-type RuSi(110)", "rev-vdW-DF2": -0.48, "r²SCAN+rVV10": -0.42, "optB88-vdW": -0.65, "RPBE": -0.5}, {"member": "Ir(111)", "rev-vdW-DF2": 0.58, "r²SCAN+rVV10": 0.65, "optB88-vdW": 0.51, "RPBE": 0.64}, {"member": "IrAl(110)", "rev-vdW-DF2": 0.06, "r²SCAN+rVV10": 0.07, "optB88-vdW": 0.02, "RPBE": -0.03}, {"member": "IrSi(011)", "rev-vdW-DF2": -0.85, "r²SCAN+rVV10": -1.17, "optB88-vdW": -0.77, "RPBE": -0.89}, {"member": "MnP-type RhSi(011)", "rev-vdW-DF2": -1.16, "r²SCAN+rVV10": -1.43, "optB88-vdW": -1.15, "RPBE": -1.23}, {"member": "Mo(110)", "rev-vdW-DF2": -1.05, "r²SCAN+rVV10": -1.19, "optB88-vdW": -1.12, "RPBE": -0.86}, {"member": "Mo₃Si(110)", "rev-vdW-DF2": -1.3, "r²SCAN+rVV10": -1.39, "optB88-vdW": -1.27, "RPBE": -1.42}, {"member": "Mo₅Si₃(110)", "rev-vdW-DF2": -1.1, "r²SCAN+rVV10": -1.27, "optB88-vdW": -1.08, "RPBE": -1.09}, {"member": "NiAl(100)", "rev-vdW-DF2": -1.87, "r²SCAN+rVV10": -1.99, "optB88-vdW": -1.97, "RPBE": -1.83}, {"member": "NiAl(110)", "rev-vdW-DF2": -0.68, "r²SCAN+rVV10": -0.6, "optB88-vdW": -0.79, "RPBE": -0.66}, {"member": "NiSi(010)", "rev-vdW-DF2": -1.35, "r²SCAN+rVV10": -1.51, "optB88-vdW": -1.4, "RPBE": -1.26}, {"member": "NiSi(111)", "rev-vdW-DF2": -1.71, "r²SCAN+rVV10": -1.9, "optB88-vdW": -1.75, "RPBE": -1.68}, {"member": "NiSi₂(111)", "rev-vdW-DF2": -1.8, "r²SCAN+rVV10": -1.92, "optB88-vdW": -1.86, "RPBE": -1.86}, {"member": "Ni₂Al₃(10-11)", "rev-vdW-DF2": -2.32, "r²SCAN+rVV10": -2.53, "optB88-vdW": -2.42, "RPBE": -2.19}, {"member": "Pt(111)", "rev-vdW-DF2": 1.18, "r²SCAN+rVV10": 1.29, "optB88-vdW": 1.11, "RPBE": 1.18}, {"member": "PtSi(011)", "rev-vdW-DF2": -1.31, "r²SCAN+rVV10": -1.45, "optB88-vdW": -1.31, "RPBE": -1.29}, {"member": "Rh(100)", "rev-vdW-DF2": 0.43, "r²SCAN+rVV10": 0.34, "optB88-vdW": 0.37, "RPBE": 0.54}, {"member": "Rh(111)", "rev-vdW-DF2": 0.52, "r²SCAN+rVV10": 0.44, "optB88-vdW": 0.46, "RPBE": 0.67}, {"member": "Rh(211)", "rev-vdW-DF2": 0.0, "r²SCAN+rVV10": 0.0, "optB88-vdW": -0.05, "RPBE": 0.01}, {"member": "RhAl(110)", "rev-vdW-DF2": -0.07, "r²SCAN+rVV10": -0.2, "optB88-vdW": -0.15, "RPBE": -0.15}, {"member": "Ru(0001)", "rev-vdW-DF2": 0.04, "r²SCAN+rVV10": -0.04, "optB88-vdW": -0.01, "RPBE": 0.21}, {"member": "RuAl(100)", "rev-vdW-DF2": -2.23, "r²SCAN+rVV10": -2.4, "optB88-vdW": -2.29, "RPBE": -2.12}, {"member": "RuAl(110)", "rev-vdW-DF2": -0.56, "r²SCAN+rVV10": -0.58, "optB88-vdW": -0.62, "RPBE": -0.35}, {"member": "hexagonal MoSi₂(10-11)", "rev-vdW-DF2": -1.32, "r²SCAN+rVV10": -1.5, "optB88-vdW": -1.36, "RPBE": -1.33}, {"member": "tetragonal MoSi₂(110)", "rev-vdW-DF2": -1.35, "r²SCAN+rVV10": -1.42, "optB88-vdW": -1.42, "RPBE": -1.29}, {"member": "tetragonal MoSi₂(112)", "note": "P* moves distant atoms of the slab by up to 0.44 Å, so its energy may include a change of the face itself.", "rev-vdW-DF2": -1.84, "r²SCAN+rVV10": -2.03, "optB88-vdW": -1.84, "RPBE": -1.82}, {"member": "β-Mo₂N(001)", "rev-vdW-DF2": -1.17, "r²SCAN+rVV10": -1.37, "optB88-vdW": -1.24, "RPBE": -1.14}, {"member": "δ-Ni₂Si(100)", "note": "P* moves an atom of the slab by 0.76 Å, so it doesn't simply lie on the face as that was cut.", "rev-vdW-DF2": -0.55, "r²SCAN+rVV10": -0.53, "optB88-vdW": -0.62, "RPBE": -0.67}]}, {"quantity": "the barrier, as the rise from the reactants to the highest of them, the top and the products, in eV"}]}